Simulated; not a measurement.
{"title": "First ligand exchange, on hydroxylated α-Al₂O₃(0001), with 15.3 bridging OH per nm²: Al(OMe)₃ monomer binds at O–H and loses OMe as MeOH", "sort": "first ligand exchange", "process": "Steps of this sort occur in a precursor's half-cycle of atomic layer deposition. These molecules and this surface are one of many combinations that were calculated for comparison, and need not be a working process.", "equation": "O–H* + Al(OMe)₃ → O–Al(OMe)₂* + MeOH", "notation": "A star marks what is bound to the surface. OMe is methoxo. Al(OMe)₃ arrives as a monomer. Such compounds can form dimers or chains, and the energies leave out what it takes to part those.", "surface": "hydroxylated α-Al₂O₃(0001), with 15.3 bridging OH per nm²", "molecules": ["Al(OMe)₃, trimethoxoaluminium", "MeOH, methanol"], "series": [{"series": "on several surfaces: Al(OMe)₃ monomer binds at X–H and loses OMe as MeOH", "what_changes": "the surface", "here": "hydroxylated α-Al₂O₃(0001), with 15.3 bridging OH per nm²"}, {"series": "on hydroxylated α-Al₂O₃(0001), with 15.3 bridging OH per nm²: M(OMe)₃ binds at O–H and loses OMe as MeOH", "what_changes": "the central atom M", "here": "Al (monomer)"}, {"series": "on hydroxylated α-Al₂O₃(0001), with 15.3 bridging OH per nm²: AlL₃ binds at O–H and loses L as HL", "what_changes": "the ligand L", "here": "OMe (monomer)"}, {"series": "on hydroxylated α-Al₂O₃(0001), with 15.3 bridging OH per nm²: Al(OMe)₃ monomer loses one OMe after another, the first as it arrives from the gas", "what_changes": "the number of ligands already lost", "here": 0}], "method": {"slab": "The slab was cut from the bulk crystal, with 4 Al–O₃–Al layers, of which the lowest is held. Each outer Al was replaced by three H. Its back is bare and relaxed. The cell has r²SCAN+rVV10's own lattice constants. For this record DFT relaxed all but the 35 held atoms of the slab's 154 (Al₄₉H₂₁O₈₄), in a periodic cell of 12.58 by 12.58 Å at 120° (1.37 nm²) that is 22.5 Å high. Any DFT that went into making the slab beforehand, as for its lattice constants, was done in our DFT code, another plane-wave PAW code.", "dft": "Plane-wave PAW DFT in VASP 6.6.1, with a cutoff of 500 eV, the Γ point alone, Gaussian smearing of 0.01 eV and a dipole correction. Each gas is one molecule in a box, at the same cutoff. The PAW datasets are VASP's Al, C_GW_new, H_GW and O_GW_new, whose projectors are applied in real space on slabs. Structures were converged on r²SCAN+rVV10's own forces, to 0.03 eV/Å unless a doubt says otherwise, by our optimiser, in which a learned potential only chooses the next point. Each energy is then a single point from a fresh start, with its total moment held at a whole number. Where a closed shell on a slab had orbitals that polarise easily, or a narrow gap, a start with opposed moments was tried too, and a triplet if that won, if the gap was narrow or, in r²SCAN+rVV10, if one atom had filled and empty levels close together. A molecule with a small gap was tried at other total moments. Other methods began from r²SCAN+rVV10's moments, and on a slab kept an open shell's total. The lowest state is given, and that search can miss a lower one. The values in HSE06-D3(BJ), rev-vdW-DF2 and RPBE are such single points on r²SCAN+rVV10's structures, and not those methods' own minima or saddles. RPBE has no dispersion term, so can put a state that dispersion binds, as it does a large adsorbed molecule, far too high. Short launches in RPBE start each run, seed its spins, and print the charges of r²SCAN+rVV10's orbitals, which they then hold still. Their energies and forces, of which VASP can warn, aren't used.", "search": "Paths were searched with the potential PET-MAD (PET-MAD-S 1.6, learned from r²SCAN without spin), with D3(BJ) added. From 28 choices of reacting atoms it relaxed 213 poses with the bonds half made, tried to climb from 32 of them to saddles, and drove the bonds from 20 other starts, and found 33 paths, repeats included. The choices were of these sorts: at an OH bonded to two Al, with that group's own hydrogen; at an OH bonded to two Al, with the proton of a neighbour, an OH bonded to two Al; at an OH bonded to two Al, with that group's own hydrogen, from a start that also touches an OH bonded to two Al. A second learned potential made 192 further searches for saddles and relaxed 200 poses of the adsorbed gas. One of the lowest paths was then tried in DFT. Each saddle has a negative curvature in DFT, and was followed down on both sides. A lower path, or another reaction altogether, may exist. Any barrier between the gas and the path's start wasn't searched for in DFT.", "zero_point_terms": "They are harmonic, from the vibrations of 16 atoms at and around the reacting bonds, with all the others held. Each is for r²SCAN+rVV10's own states, and needn't suit a method whose value is between others. None is given for a value whose free molecule isn't wholly among those atoms. DFT's are from central differences of 0.03 Å, which soften the turning of an X–H, so that a free H₂'s or HF's reads up to about 200i cm⁻¹. "}, "known_errors": ["This sort of step missed our check against measurements. Against 4 measured apparent activation energies, of silanes with silica's OH and of water with Al–CH₃, with zero-point terms added, r²SCAN+rVV10 was off by 0.27 eV on average (31% of their mean size), and too low in 2. On the same structures the error was 0.26 eV (30%) in HSE06-D3(BJ), 0.28 eV (33%) in rev-vdW-DF2, 0.48 eV (56%) in RPBE. Of 5 differences over 0.3 eV between those cases, r²SCAN+rVV10 had the right sign in 3, and was off by 0.45 eV (55%) on average. One reference was measured in supercritical CO₂, and one is our slope through two measured rates. No barrier of a metal precursor, or on a nitride, was checked. As a rough test of energies, one molecule's ligand exchanges in r²SCAN+rVV10 released this share of a whole cycle's measured heat, which includes the film's condensation: 72% for Al₂O₃. These checks, and any counts of repeated searches, are from calculations in our DFT code, another code. On our DFT code's structures for 81 cases, VASP's barriers and energies differed from that code's by a mean 0.016 eV in r²SCAN+rVV10 (1.4% of their mean size), by 0.009 eV or less in HSE06-D3(BJ) and RPBE (under 1%), and by 0.031 eV in rev-vdW-DF2 (3%). In the 38 quickest of 64 cases that were repeated whole, r²SCAN+rVV10's values differed by a median 0.013 eV (1%). But three of those searches ended with another path or site, and had values up to fourfold, or 1.5 eV, apart.", "In 97 random steps of this kind, searched with one potential, a second search with twice the tries found a path more than 0.1 eV lower, or one with no barrier, in 16, where barriers averaged 0.9 eV. Three slower ones hadn't ended, and neither search can find a mechanism that wasn't among its routes.", "In our DFT code, a finer k-mesh moved barriers and reaction energies by under 0.01 eV on average (under 1%), and by 0.17 eV at most.", "Energies are electronic ones, extrapolated to no smearing, with no zero-point, thermal or entropy terms and no spin–orbit coupling. They hold for this slab and coverage, and the slab's size wasn't varied for this case."], "doubts": ["Some of these results are doubtful; see the notes after them."], "reacting_bonds": {"site_and_mechanism": "at an OH bonded to two Al, with the proton of a neighbour, an OH bonded to two Al", "bonds_to_form": ["H144–O157", "Al155–O128"], "bonds_to_break": ["O124–H144"], "pairs_that_the_search_drew_together": ["H151–O124"], "bonds_free_to_break_or_stay": ["Al155–O157", "O128–H151"]}, "outcome": "One saddle was found on the path. The path's largest rise is from the path's start to the products apart.", "values": [{"quantity": "barrier", "definition": "The energy of the saddle less that of the path's start.", "eV": {"r²SCAN+rVV10": 0.34, "HSE06-D3(BJ)": 0.37, "rev-vdW-DF2": 0.25, "RPBE": 0.31}, "agreement": "The slab's 3 methods with dispersion span 0.12 eV, or 35% of r²SCAN+rVV10's value.", "zero_point_term_to_add_eV": {"r²SCAN+rVV10": -0.12}}, {"quantity": "saddle's energy from the gas", "definition": "The energy of the saddle less that of the reactants apart. It's negative where the saddle lies below the gas's level.", "eV": {"r²SCAN+rVV10": -2.39, "HSE06-D3(BJ)": -2.38, "rev-vdW-DF2": -2.24, "RPBE": -0.77}, "agreement": "The slab's 3 methods with dispersion agree on the sign, and span 0.15 eV, or 6% of r²SCAN+rVV10's value. RPBE, without dispersion, has the same sign as r²SCAN+rVV10."}, {"quantity": "reverse barrier", "definition": "The energy of the saddle less that of the path's end.", "eV": {"r²SCAN+rVV10": 0.28, "HSE06-D3(BJ)": 0.29, "rev-vdW-DF2": 0.19, "RPBE": 0.17}, "agreement": "The slab's 3 methods with dispersion span 0.10 eV, or 36% of r²SCAN+rVV10's value.", "zero_point_term_to_add_eV": {"r²SCAN+rVV10": -0.12}}, {"quantity": "largest rise", "definition": "Each method's own largest rise from one state to a later one, between the reactants and the products, among the states that it calculated. In r²SCAN+rVV10 it's from the path's start to the products apart.", "eV": {"r²SCAN+rVV10": 1.24, "HSE06-D3(BJ)": 1.17, "rev-vdW-DF2": 1.12, "RPBE": 0.63}, "agreement": "The slab's 3 methods with dispersion span 0.12 eV, or 10% of r²SCAN+rVV10's value.", "zero_point_term_to_add_eV": {"r²SCAN+rVV10": -0.05}}, {"quantity": "adsorption energy", "definition": "The energy of the path's start less that of the reactants apart. It's negative where the gas binds, before it reacts. Only places near the reacting sites were searched.", "eV": {"r²SCAN+rVV10": -2.72, "HSE06-D3(BJ)": -2.75, "rev-vdW-DF2": -2.49, "RPBE": -1.08}, "agreement": "The slab's 3 methods with dispersion agree on the sign, and span 0.26 eV, or 10% of r²SCAN+rVV10's value. RPBE, without dispersion, has the same sign as r²SCAN+rVV10."}, {"quantity": "reaction energy", "definition": "The energy of the products apart less that of the reactants apart. It's negative where the step releases energy. The surface after was relaxed from this path's end, and may not be in its lowest form.", "eV": {"r²SCAN+rVV10": -1.48, "HSE06-D3(BJ)": -1.58, "rev-vdW-DF2": -1.37, "RPBE": -0.46}, "agreement": "The slab's 3 methods with dispersion agree on the sign, and span 0.21 eV, or 14% of r²SCAN+rVV10's value. RPBE, without dispersion, has the same sign as r²SCAN+rVV10."}, {"quantity": "reaction energy to the lowest product found", "definition": "The same equation's energy, to the lowest product of a separate search over sites and conformers, which a learned potential proposed and DFT relaxed. No path to that product was calculated. This case's series take this value. Its route or site, before it relaxed: at an OH bonded to two Al, with that group's own hydrogen. In it O128 is bonded to Al155, Al109 and Al100; Al155 is bonded to O128, O167, O157, O116 and O124.", "eV": {"r²SCAN+rVV10": -2.02, "HSE06-D3(BJ)": -2.09, "rev-vdW-DF2": -1.85, "RPBE": -0.9}, "agreement": "The slab's 3 methods with dispersion agree on the sign, and span 0.24 eV, or 12% of r²SCAN+rVV10's value. RPBE, without dispersion, has the same sign as r²SCAN+rVV10."}, {"quantity": "reaction energy before anything leaves", "definition": "The energy of the path's end less that of the reactants apart.", "eV": {"r²SCAN+rVV10": -2.66, "HSE06-D3(BJ)": -2.66, "rev-vdW-DF2": -2.43, "RPBE": -0.95}, "agreement": "The slab's 3 methods with dispersion agree on the sign, and span 0.23 eV, or 9% of r²SCAN+rVV10's value. RPBE, without dispersion, has the same sign as r²SCAN+rVV10."}, {"quantity": "desorption energy of what leaves", "definition": "The energy of the products apart less that of the path's end. It includes the surface's relaxation afterwards, and no barrier to it was searched for.", "eV": {"r²SCAN+rVV10": 1.18, "HSE06-D3(BJ)": 1.08, "rev-vdW-DF2": 1.06, "RPBE": 0.49}, "agreement": "The slab's 3 methods with dispersion agree on the sign, and span 0.12 eV, or 10% of r²SCAN+rVV10's value. RPBE, without dispersion, has the same sign as r²SCAN+rVV10.", "zero_point_term_to_add_eV": {"r²SCAN+rVV10": -0.05}}], "rate_constants": {"about": "log₁₀ of rates in s⁻¹ over one saddle at one site, by harmonic transition-state theory. Each takes its method's energies, and r²SCAN+rVV10's quantum vibrations of the atoms that the zero-point terms cover, with those under 50 cm⁻¹ raised to that. The spread is that of the methods with dispersion. It isn't the whole error, since tunnelling, other paths, anharmonic motion and the other atoms' entropy are left out. None is given where a barrier is too low for the theory, or from a molecule that the method binds by under 3kT. They haven't been checked against measurements, and aren't rates of growth or etching.", "tables": [{"of": "From the path's start over the saddle. The molecule can desorb instead, so this doesn't rank gases by how readily they react. The products lie above this saddle, so the whole step can be far slower.", "rates": [{"celsius": 100, "log10_per_second": {"r²SCAN+rVV10": 9.9, "HSE06-D3(BJ)": 9.4, "rev-vdW-DF2": 11.1, "RPBE": 10.3}, "spread_in_decades": 1.7}, {"celsius": 200, "log10_per_second": {"r²SCAN+rVV10": 10.6, "HSE06-D3(BJ)": 10.2, "rev-vdW-DF2": 11.5, "RPBE": 10.9}, "spread_in_decades": 1.3}, {"celsius": 300, "log10_per_second": {"r²SCAN+rVV10": 11.0, "HSE06-D3(BJ)": 10.7, "rev-vdW-DF2": 11.8, "RPBE": 11.2}, "spread_in_decades": 1.1}, {"celsius": 400, "log10_per_second": {"r²SCAN+rVV10": 11.3, "HSE06-D3(BJ)": 11.0, "rev-vdW-DF2": 12.0, "RPBE": 11.5}, "spread_in_decades": 1.0}]}, {"of": "Backwards from the path's end over the saddle. The molecule can desorb instead, so this doesn't rank gases by how readily they react.", "rates": [{"celsius": 100, "log10_per_second": {"r²SCAN+rVV10": 10.9, "HSE06-D3(BJ)": 10.8, "rev-vdW-DF2": null, "RPBE": null}}, {"celsius": 200, "log10_per_second": {"r²SCAN+rVV10": 11.4, "HSE06-D3(BJ)": 11.4, "rev-vdW-DF2": null, "RPBE": null}}, {"celsius": 300, "log10_per_second": {"r²SCAN+rVV10": 11.8, "HSE06-D3(BJ)": 11.7, "rev-vdW-DF2": null, "RPBE": null}}, {"celsius": 400, "log10_per_second": {"r²SCAN+rVV10": 12.1, "HSE06-D3(BJ)": 12.0, "rev-vdW-DF2": null, "RPBE": null}}]}]}, "notes": ["DFT's first path began with a bond already parted or formed, and the way there raised its top to -2.33 eV from the reactants apart in r²SCAN+rVV10. It then tried the proposed paths that start whole and whose saddles lay below that. This record gives the second path. The first's last energy is -1.47 eV.", "HSE06-D3(BJ)'s exact exchange is on VASP's coarser grid (PRECFOCK = Fast). "], "states": {"about": "All of these are r²SCAN+rVV10's, unless a key names another method. An atom's number is its place in the cell, and a bonded neighbour is any atom within about 1.3 times the sum of the covalent radii, which at a saddle can be a mere contact. Energies count from the surface before the step, with any arriving gas far away. An imaginary wavenumber is from DFT's curvature along a direction that the optimiser's model gave, so its size is roughly a lower limit. Stiff vibrations are the harmonic ones above 1300 cm⁻¹, of the atoms around the reacting bonds alone. A slab's gap and edges are those of the whole thin slab at its k-points, surface states and underside included, so they aren't the material's own. Where a molecule has no bound empty level, its LUMO is a state of its box. The dipole is the whole cell's, and is positive where its positive end is on top. Bader's charges are from VASP's smooth valence density, in basins that critic2 found, and in tests lay up to 0.23 e from those of our DFT code (about 6% of Si's, and 10% of H's). ", "in_order": [{"state": "the surface before the step", "is": "a minimum", "lengths_Å": {"O124–H144": 0.96, "H151–O124": 2.08, "O128–H151": 0.97}, "stiff_vibrations_per_cm": [3583, 3869], "bonded_neighbours_Å": {"O124": "H144 0.96, Al110 1.82, Al103 1.93", "O128": "H151 0.97, Al109 1.82, Al100 1.92", "H144": "O124 0.96", "H151": "O128 0.97"}, "bader_charges_e": {"O124": -1.47, "O128": -1.52, "H144": 0.64, "H151": 0.67}, "gap_eV": {"r²SCAN+rVV10": 4.98, "HSE06-D3(BJ)": 5.65}, "band_edges_from_the_vacuum_eV": {"r²SCAN+rVV10": {"highest_filled": -5.57, "lowest_empty": -0.59}, "HSE06-D3(BJ)": {"highest_filled": -6.33, "lowest_empty": -0.68}}, "dipole_e_Å": 0.84}, {"state": "the arriving gas", "is": "a molecule of AlC₃H₉O₃", "lengths_Å": {"Al155–O157": 1.68}, "stiff_vibrations_per_cm": [1475, 1490, 1494, 2982, 3048, 3054], "bonded_neighbours_Å": {"Al155": "O162 1.68, O167 1.68, O157 1.68", "O157": "C156 1.41, Al155 1.68"}, "bader_charges_e": {"Al155": 2.44, "O157": -1.39}, "homo_lumo_gap_eV": {"r²SCAN+rVV10": 5.82, "HSE06-D3(BJ)": 6.63}}, {"state": "the path's start", "is": "a minimum", "energy_eV": -2.72, "lengths_Å": {"H144–O157": 1.81, "Al155–O128": 1.84, "O124–H144": 0.97, "H151–O124": 2.01, "Al155–O157": 1.73, "O128–H151": 0.99}, "stiff_vibrations_per_cm": [1471, 1493, 1502, 2956, 3019, 3023, 3314, 3518], "bonded_neighbours_Å": {"O124": "H144 0.97, Al110 1.80, Al103 1.88", "O128": "H151 0.99, Al155 1.84, Al109 1.91, Al100 2.15", "H144": "O124 0.97", "H151": "O128 0.99", "Al155": "O167 1.73, O157 1.73, O162 1.74, O128 1.84", "O157": "C156 1.41, Al155 1.73"}, "bader_charges_e": {"O124": -1.53, "O128": -1.57, "H144": 0.69, "H151": 0.7, "Al155": 2.48, "O157": -1.38, "sum over the atoms from the gas": 0.03}, "gap_eV": {"r²SCAN+rVV10": 5.16, "HSE06-D3(BJ)": 5.81}, "dipole_e_Å": 0.66}, {"state": "the saddle", "is": "a saddle", "energy_eV": -2.39, "lengths_Å": {"H144–O157": 1.66, "Al155–O128": 1.8, "O124–H144": 1.0, "H151–O124": 1.22, "Al155–O157": 1.75, "O128–H151": 1.29}, "angles_deg": {"O124–H144–O157": 147, "Al155–O157–H144": 102, "O157–Al155–O128": 108, "H151–O128–Al155": 97}, "imaginary_wavenumber_per_cm": 929, "bonded_neighbours_Å": {"O124": "H144 1.00, H151 1.22, Al110 1.87, Al103 2.06", "O128": "Al155 1.80, Al109 1.89, Al100 2.03", "H144": "O124 1.00", "H151": "O124 1.22", "Al155": "O167 1.73, O162 1.75, O157 1.75, O128 1.80", "O157": "C156 1.41, Al155 1.75"}, "bader_charges_e": {"O124": -1.47, "O128": -1.58, "H144": 0.7, "H151": 0.64, "Al155": 2.48, "O157": -1.36}, "gap_eV": {"r²SCAN+rVV10": 5.2, "HSE06-D3(BJ)": 5.87}, "dipole_e_Å": 0.6}, {"state": "the path's end", "is": "a minimum", "energy_eV": -2.66, "lengths_Å": {"H144–O157": 1.08, "Al155–O128": 1.72, "O124–H144": 1.36, "H151–O124": 0.98, "Al155–O157": 1.84, "O128–H151": 2.12}, "bonded_neighbours_Å": {"O124": "H151 0.98, Al110 1.87, Al103 1.97", "O128": "Al155 1.72, Al109 1.81, Al100 1.92", "H144": "O157 1.08", "H151": "O124 0.98", "Al155": "O128 1.72, O167 1.73, O162 1.75, O157 1.84", "O157": "H144 1.08, C156 1.44, Al155 1.84"}, "bader_charges_e": {"O124": -1.46, "O128": -1.64, "H144": 0.67, "H151": 0.67, "Al155": 2.48, "O157": -1.33}, "gap_eV": {"r²SCAN+rVV10": 4.98, "HSE06-D3(BJ)": 5.61}, "dipole_e_Å": 0.88}, {"state": "the surface after the step", "is": "a minimum", "lengths_Å": {"Al155–O128": 1.74, "H151–O124": 0.98, "O128–H151": 2.28}, "stiff_vibrations_per_cm": [3476], "bonded_neighbours_Å": {"O124": "H151 0.98, Al110 1.92, Al155 1.97, Al103 2.04", "O128": "Al155 1.74, Al109 1.78, Al100 1.88", "H151": "O124 0.98", "Al155": "O128 1.74, O167 1.77, O162 1.78, O124 1.97, O116 2.11"}, "bader_charges_e": {"O124": -1.52, "O128": -1.65, "H151": 0.64, "Al155": 2.49}, "gap_eV": {"r²SCAN+rVV10": 4.93, "HSE06-D3(BJ)": 5.71}, "band_edges_from_the_vacuum_eV": {"r²SCAN+rVV10": {"highest_filled": -5.79, "lowest_empty": -0.86}, "HSE06-D3(BJ)": {"highest_filled": -6.61, "lowest_empty": -0.91}}, "dipole_e_Å": 0.35, "other_bonds_since_the_reactants": "O116–Al155 and O124–Al155 formed"}, {"state": "the leaving gas", "is": "a molecule of CH₄O", "lengths_Å": {"H144–O157": 0.96}, "stiff_vibrations_per_cm": [1368, 1466, 1488, 1501, 2982, 3037, 3104, 3794], "bonded_neighbours_Å": {"H144": "O157 0.96", "O157": "H144 0.96, C156 1.42"}, "bader_charges_e": {"H144": 0.61, "O157": -1.17}, "homo_lumo_gap_eV": {"r²SCAN+rVV10": 6.38, "HSE06-D3(BJ)": 7.04}}]}, "structures": {"about": "Positions in Å of the reacting groups and the atoms that hold them, with the vacuum along +z. The slab is periodic in its plane, so two bonded atoms may be printed a cell apart. The minima and saddles are r²SCAN+rVV10's.", "the path's start": "Al100 1.74 5.20 11.34; Al103 5.39 8.29 11.41; Al109 3.61 3.09 11.68; Al110 2.68 7.79 11.74; O124 4.23 7.33 12.53; O128 3.32 4.69 12.70; H144 4.35 7.17 13.48; H151 4.04 5.33 12.45; Al155 3.37 4.76 14.54; C156 5.51 6.24 15.63; O157 4.26 6.17 14.98; H158 6.25 6.70 14.97; H159 5.43 6.85 16.54; H160 5.87 5.24 15.93; C161 1.13 5.33 16.16; O162 1.68 4.97 14.90; H163 1.71 6.12 16.64; H164 1.09 4.46 16.83; H165 0.10 5.69 16.01; C166 3.64 2.19 15.74; O167 4.15 3.32 15.09; H168 4.00 2.13 16.78; H169 3.97 1.27 15.23; H170 2.54 2.18 15.77", "the saddle": "Al100 1.75 5.19 11.38; Al103 5.41 8.27 11.35; Al109 3.60 3.18 11.71; Al110 2.64 7.80 11.70; O124 4.17 7.11 12.52; O128 3.29 4.80 12.63; H144 4.31 7.12 13.51; H151 3.91 5.92 12.45; Al155 3.37 4.82 14.43; C156 5.44 6.31 15.67; O157 4.24 6.26 14.93; H158 6.24 6.74 15.06; H159 5.31 6.93 16.57; H160 5.75 5.31 16.01; C161 1.22 5.36 16.17; O162 1.69 5.02 14.89; H163 1.83 6.17 16.61; H164 1.25 4.50 16.85; H165 0.19 5.71 16.11; C166 3.65 2.30 15.72; O167 4.18 3.41 15.04; H168 4.00 2.27 16.76; H169 3.98 1.37 15.24; H170 2.55 2.31 15.73", "the path's end": "Al100 1.78 5.16 11.43; Al103 5.41 8.32 11.36; Al109 3.58 3.14 11.72; Al110 2.66 7.79 11.70; O124 4.23 7.29 12.57; O128 3.18 4.65 12.64; H144 4.23 6.96 13.89; H151 4.39 6.35 12.33; Al155 3.32 4.79 14.35; C156 5.39 6.49 15.55; O157 4.18 6.36 14.79; H158 6.19 6.83 14.88; H159 5.24 7.22 16.34; H160 5.64 5.52 15.98; C161 1.33 5.37 16.27; O162 1.70 5.03 14.96; H163 1.97 6.16 16.69; H164 1.39 4.50 16.95; H165 0.30 5.73 16.29; C166 3.90 2.40 15.73; O167 4.31 3.61 15.13; H168 4.35 2.29 16.72; H169 4.22 1.53 15.13; H170 2.80 2.34 15.85"}, "notes_on_the_results": {"doubts": ["This path's product lies 0.5 eV above the lowest that was found in r²SCAN+rVV10, so the rise to it is this path's alone, and the step's may be far lower."]}, "run_times": ["search for the step's paths with the learned potential PET-MAD and D3(BJ) (170 atoms): 5,578 s on 16 vCPUs (AMD EPYC).", "first guesses at the step's saddles with the learned potential PET-MAD and D3(BJ) (170 atoms): 634 s on 16 vCPUs (AMD EPYC).", "searches for saddles and their ends with a learned potential, and not DFT, 3 runs (170 atoms): 35 to 383 s each on one shared H100.", "turning groups about their bonds, with no energies: 4 s on 4 vCPUs (AMD EPYC).", "relaxations with a learned potential, and not DFT, 2 runs (164 to 170 atoms): 43 to 60 s each on one shared H100.", "checks of the proposed structures with the learned potential PET-MAD and D3(BJ), 2 runs (170 atoms): 89 to 577 s each on 8 vCPUs (AMD EPYC, Intel Xeon).", "r²SCAN+rVV10 relaxation in VASP, with the learned potential PET-MAD choosing the steps, 19 runs (154 to 170 atoms): 366 to 2,355 s each on 32 vCPUs (AMD EPYC, Intel Xeon).", "r²SCAN+rVV10 single point in VASP, after a rough start in RPBE, 28 runs (154 to 170 atoms): 295 to 766 s each on 32 vCPUs (AMD EPYC, Intel Xeon).", "r²SCAN+rVV10 relaxation of a molecule in VASP, with the learned potential PET-MAD choosing the steps, 5 runs (6 to 16 atoms): 65 to 5,180 s each on 8 vCPUs (AMD EPYC, Intel Xeon).", "r²SCAN+rVV10 single point of a molecule in VASP, after a rough start in RPBE, 4 runs (6 to 16 atoms): 89 to 217 s each on 8 vCPUs (AMD EPYC, Intel Xeon).", "r²SCAN+rVV10 search for saddles and their ends in VASP, with the learned potential PET-MAD choosing the steps, 4 runs (170 atoms): 2,719 to 20,784 s each on 32 vCPUs (AMD EPYC, Intel Xeon).", "search for the lowest product with the learned potential PET-MAD and D3(BJ) (170 atoms): 918 s on 16 vCPUs (AMD EPYC).", "relaxations with the learned potential PET-MAD and D3(BJ) (164 atoms): 458 s on 16 vCPUs (AMD EPYC).", "rev-vdW-DF2 single point in VASP, after a rough start in RPBE, 13 runs (154 to 170 atoms): 198 to 548 s each on 16 vCPUs (AMD EPYC, Intel Xeon).", "RPBE single point in VASP, after a rough start in RPBE, 13 runs (154 to 170 atoms): 163 to 436 s each on 16 vCPUs (AMD EPYC, Intel Xeon).", "HSE06-D3(BJ) single point in VASP, after a rough start in RPBE, 13 runs (154 to 170 atoms): 475 to 1,092 s each on 32 vCPUs (AMD EPYC, Intel Xeon).", "rev-vdW-DF2 single point of a molecule in VASP, after a rough start in RPBE, 3 runs (6 to 16 atoms): 28 to 185 s each on 8 vCPUs (AMD EPYC, Intel Xeon).", "RPBE single point of a molecule in VASP, after a rough start in RPBE, 3 runs (6 to 16 atoms): 24 to 71 s each on 8 vCPUs (AMD EPYC).", "HSE06-D3(BJ) single point of a molecule in VASP, after a rough start in RPBE, 3 runs (6 to 16 atoms): 27 to 105 s each on 8 vCPUs (AMD EPYC).", "r²SCAN+rVV10 force constants by finite differences in VASP, 11 runs (154 to 170 atoms): 3,722 to 17,243 s each on 32 vCPUs (AMD EPYC, Intel Xeon).", "r²SCAN+rVV10 force constants by finite differences in VASP, 3 runs (6 to 16 atoms): 934 to 4,482 s each on 8 vCPUs (AMD EPYC).", "r²SCAN+rVV10 relaxation in VASP, with the learned potential PET-MAD choosing the steps (154 atoms): 700 s on 16 vCPUs (AMD EPYC)."]}